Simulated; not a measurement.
{"formula": "Ca5P3F", "space_group": "P6_3/mcm", "property": "surface energy and band edges", "of": {"face": "(1 0 -1 0)", "termination": "P, with Ca at 0.41 Å beneath it as cut"}, "method": {"name": "r²SCAN on a slab, with HSE06 for the band edges that are marked so", "program": "dft", "known_error": "In our tests on ten faces, ionisation energies were on average 0.4 eV off in HSE06 and 0.8 in r²SCAN, and up to 1.1 and 1.7 too low (MgO), and seven faces' affinities 0.3 and 0.4 eV off on average, and up to 0.9 and 1.2; the surface energy is untested."}, "notes": ["The band edges are the crystal's own, and leave out the face's states in the gap.", "The cut breaks 22.4 Ca–P (2.98 to 3.02 Å) bonds per nm², for the two new faces together.", "The slab is bare and stoichiometric. A learned potential (PET-OMat) chose its cut and starting positions, from which r²SCAN relaxed it, with its middle held. A reconstruction may have been missed."], "values": {"surface_energy_J_per_m2": 0.97, "ionisation_energy_eV": 4.0, "electron_affinity_eV": 2.99, "ionisation_energy_hse06_eV": 4.1, "electron_affinity_hse06_eV": 2.78, "gap_at_face_eV": 0.58, "empty_surface_states_below_conduction_bottom_eV": 0.43, "tensile_surface_stress_averaged_over_directions_N_per_m": -0.6, "outer_atoms_move_out_from_slab_middle_A": {"P": -0.05}}, "structure": {"cell": {"a": 8.237, "c": 6.509}, "sites": [["Ca", "4d", "1/3", "2/3", 0], ["Ca", "6g", 0.2468, 0, 0.25], ["P", "6g", 0.6086, 0, 0.25], ["F", "2b", 0, 0, 0]], "relaxed_in": "r²SCAN", "starting_structure": "a calculated one from the Open Quantum Materials Database", "slab": {"atoms": 54, "thickness_A": 21.4, "surface_cell": {"a": 6.51, "b": 8.24, "gamma": 90.0}}}, "ground_state": {"method": "r²SCAN", "program": "dft", "energy_above_hull_meV_per_atom": 0, "magnetic_order": "none"}, "notes_on_the_results": {"notes": ["The remaining notes are on the crystal's structure and ground state.", "At its size, the gap in r²SCAN is typically 20 to 40% too narrow, by our tests, and can be under half the real one."]}, "run_times": {"this_property": ["The learned potential PET-OMat, first guess at the structure, which DFT may not use (18 atoms): 11 s on 4 vCPUs (AMD EPYC).", "The learned potential PET-OMat, screening and relaxations of candidate slabs, 3 runs (at most 128 atoms): from 3.1 min (1 face) to 12 min (12 faces) on 16 vCPUs (AMD EPYC), summing to 19 min.", "r²SCAN relaxation in a fixed cell, 7 runs (cell with vacuum): from 24 s (36 atoms, 6 k-points, 5 steps) to 3.8 min (180 atoms, 4 k-points, 6 steps) on 16 vCPUs (AMD EPYC), summing to 11 min.", "r²SCAN single point, 12 runs: from 14 s (36 atoms, 6 k-points, cell with vacuum) to 5.9 min (90 atoms, 42 k-points, cell with vacuum) on 16 vCPUs (AMD EPYC), summing to 16 min.", "r²SCAN single point, 5 runs: from 14 s (18 atoms, 30 k-points) to 29 s (36 atoms, 20 k-points) on 4 vCPUs (AMD EPYC), summing to 1.9 min.", "r²SCAN single point with band energies, 3 runs (cell with vacuum): from 1.9 min (54 atoms, 20 k-points, bands at 20 k-points) to 6.7 min (180 atoms, 4 k-points, bands at 14 k-points) on 16 vCPUs (AMD EPYC), summing to 12 min.", "r²SCAN single point with band energies, 2 runs (18 atoms, bands at 1 k-point): 9 s (4×4×4 k-mesh) and 9 s (36 k-points) on 4 vCPUs (AMD EPYC).", "HSE06 single point with band energies (18 atoms, 4×4×4 k-mesh, bands at 1 k-point): 28 s on 16 vCPUs (AMD EPYC).", "HSE06 single point, 2 runs (cell with vacuum): 57 s (36 atoms, 6 k-points) and 75 s (72 atoms, 2 k-points) on 16 vCPUs (AMD EPYC).", "Together these used 16 vCPU-hours.", "These runs were for 4 cuts of its faces together."]}}